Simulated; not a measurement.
{"material": "amorphous Be₀.₉Ge₀.₁O₁.₁ on 4H-SiC", "family": "amorphous insulators on GaN and silicon carbide", "design": {"channel": "4H-SiC", "host": "Be", "guest": "Ge", "share": 0.1, "nitrogen": 0}, "what": "one periodic stack of amorphous Be₀.₉Ge₀.₁O₁.₁ and 4H-SiC(0001), with two interfaces", "formula": "Be58C120Ge6H24O82Si120", "method": "Quenched from the melt with the learned potential PET-MAD, and partly relaxed in r²SCAN with the channel's inner planes held. The barriers use this stack's line-up, HSE06 edges for the channel, and dielectric-dependent PBE0 edges for the vibrating glass. The channel is two mirrored halves, whose backs are capped with hydrogen and face each other across a gap.", "check_against_measurements": {"summary": "Barriers for holes were compared with 18 photoemission values from three groups, mostly of simple oxides on GaN. A change of insulator within one group's values was 0.63 eV off, against 1.03 eV for predicting no change, but among the metal oxides alone it was hardly better than predicting no change. Barriers for electrons failed the same check (1.6 eV off, no better than no change), and oxynitrides, the interface's own dipole and the other properties are unchecked.", "properties": {"barrier for holes": {"bar": "missed, with an error in a change of 0.63 eV, where 0.5 was allowed and predicting no change gives 1.03", "least_change_taken_as_resolved": "0.65 eV"}}, "failed": {"barrier for electrons": "an error in a change of 1.63 eV, against a bar of 0.50 and 1.60 for predicting no change"}}, "known_limit": "Against 12 measured cases on GaN and SiC, ten of this method's conduction edges were within about 0.8 eV, as often high as low. MgO's was about 3 eV too low, and that of an oxide of Al and Ti 1.5 eV too high. So a change in the barrier for electrons between insulators was no better than predicting none.", "caveats": ["By our own rule, a cell is partly crystallised if its cations' strongest Bragg peak is over half a perfect crystal's. Glassy ones have 0.15 to 0.4 of it, and some lie between.", "The hybrid's gaps of these glasses can miss those of real films by about 2 eV either way. Silica's is 9.9 eV against a measured 8.9 (Afanas'ev and Stesmans, 2000), and MgO's barriers on GaN are 2.3 eV for holes and 0.1 for electrons, against a measured 1.2 and 2.8 (Supardan and colleagues, 2019)."], "quench_ps": 14.4, "partly_crystallised": false, "strongest_bragg_peak_of_the_cations": 0.17, "barriers_ev": {"electrons": 1.945, "holes": 2.315}, "r2scan_gap_at_one_k_point_ev": 0.044, "largest_force_left_ev_angstrom": 0.111, "structure_from_learned_potential": {"lattice_angstrom": [[9.228, 5.328, 0.0], [-9.228, 5.328, 0.0], [0.0, 0.0, 43.924]], "sites_fractional": [["Si", 0.0074, 0.5058, 0.6251], ["Si", 0.1701, 0.8383, 0.6236], ["Si", 0.0123, 0.0155, 0.6236], ["Si", 0.177, 0.3451, 0.6249], ["Si", 0.3378, 0.6716, 0.6228], ["Si", 0.3411, 0.1797, 0.6234], ["Si", 0.5176, 0.5082, 0.6251], ["Si", 0.676, 0.8464, 0.6256], ["Si", 0.4997, 0.0015, 0.6223], ["Si", 0.668, 0.3324, 0.6255], ["Si", 0.844, 0.6767, 0.6243], ["Si", 0.8361, 0.1726, 0.6239], ["C", 0.1708, 0.6719, 0.6088], ["C", 0.335, 0.0071, 0.6096], ["C", 0.1759, 0.1793, 0.6088], ["C", 0.3451, 0.5073, 0.6107], ["C", 0.5052, 0.8372, 0.6093], ["C", 0.509, 0.3403, 0.6092], ["C", 0.6761, 0.6774, 0.6107], ["C", 0.8413, 0.0087, 0.6097], ["C", 0.6684, 0.1693, 0.6094], ["C", 0.8369, 0.5031, 0.6114], ["C", 0.0068, 0.8427, 0.61], ["C", 0.0063, 0.3388, 0.6105], ["Si", 0.1669, 0.6673, 0.5664], ["Si", 0.3331, 0.0012, 0.5665], ["Si", 0.168, 0.1691, 0.5664], ["Si", 0.3356, 0.5008, 0.5671], ["Si", 0.501, 0.8337, 0.5665], ["Si", 0.5017, 0.3346, 0.5666], ["Si", 0.6679, 0.6685, 0.5672], ["Si", 0.8345, 0.0013, 0.5668], ["Si", 0.6668, 0.1673, 0.5666], ["Si", 0.8335, 0.5001, 0.5675], ["Si", 0.0009, 0.8348, 0.5667], ["Si", 0.0012, 0.334, 0.5671], ["C", 0.1667, 0.5, 0.5524], ["C", 0.3333, 0.8333, 0.5524], ["C", 0.1667, 1.0, 0.5524], ["C", 0.3333, 0.3333, 0.5524], ["C", 0.5, 0.6667, 0.5524], ["C", 0.5, 0.1667, 0.5524], ["C", 0.6667, 0.5, 0.5524], ["C", 0.8333, 0.8333, 0.5524], ["C", 0.6667, 1.0, 0.5524], ["C", 0.8333, 0.3333, 0.5524], ["C", 0.0, 0.6667, 0.5524], ["C", 0.0, 0.1667, 0.5524], ["Si", 0.1667, 0.5, 0.5093], ["Si", 0.3333, 0.8333, 0.5093], ["Si", 0.1667, 1.0, 0.5093], ["Si", 0.3333, 0.3333, 0.5093], ["Si", 0.5, 0.6667, 0.5093], ["Si", 0.5, 0.1667, 0.5093], ["Si", 0.6667, 0.5, 0.5093], ["Si", 0.8333, 0.8333, 0.5093], ["Si", 0.6667, 1.0, 0.5093], ["Si", 0.8333, 0.3333, 0.5093], ["Si", 0.0, 0.6667, 0.5093], ["Si", 0.0, 0.1667, 0.5093], ["C", 0.1667, 0.6667, 0.4949], ["C", 0.3333, 0.0, 0.4949], ["C", 0.1667, 0.1667, 0.4949], ["C", 0.3333, 0.5, 0.4949], ["C", 0.5, 0.8333, 0.4949], ["C", 0.5, 0.3333, 0.4949], ["C", 0.6667, 0.6667, 0.4949], ["C", 0.8333, 0.0, 0.4949], ["C", 0.6667, 0.1667, 0.4949], ["C", 0.8333, 0.5, 0.4949], ["C", 0.0, 0.8333, 0.4949], ["C", 0.0, 0.3333, 0.4949], ["Si", 0.1667, 0.6667, 0.4519], ["Si", 0.3333, 0.0, 0.4519], ["Si", 0.1667, 0.1667, 0.4519], ["Si", 0.3333, 0.5, 0.4519], ["Si", 0.5, 0.8333, 0.4519], ["Si", 0.5, 0.3333, 0.4519], ["Si", 0.6667, 0.6667, 0.4519], ["Si", 0.8333, 0.0, 0.4519], ["Si", 0.6667, 0.1667, 0.4519], ["Si", 0.8333, 0.5, 0.4519], ["Si", 0.0, 0.8333, 0.4519], ["Si", 0.0, 0.3333, 0.4519], ["C", 1.0, 0.5, 0.4377], ["C", 0.1667, 0.8333, 0.4377], ["C", 0.0, 0.0, 0.4377], ["C", 0.1667, 0.3333, 0.4377], ["C", 0.3333, 0.6667, 0.4377], ["C", 0.3333, 0.1667, 0.4377], ["C", 0.5, 0.5, 0.4377], ["C", 0.6667, 0.8333, 0.4377], ["C", 0.5, 1.0, 0.4377], ["C", 0.6667, 0.3333, 0.4377], ["C", 0.8333, 0.6667, 0.4377], ["C", 0.8333, 0.1667, 0.4377], ["Si", 1.0, 0.5, 0.3946], ["Si", 0.1667, 0.8333, 0.3946], ["Si", 0.0, 0.0, 0.3946], ["Si", 0.1667, 0.3333, 0.3946], ["Si", 0.3333, 0.6667, 0.3946], ["Si", 0.3333, 0.1667, 0.3946], ["Si", 0.5, 0.5, 0.3946], ["Si", 0.6667, 0.8333, 0.3946], ["Si", 0.5, 1.0, 0.3946], ["Si", 0.6667, 0.3333, 0.3946], ["Si", 0.8333, 0.6667, 0.3946], ["Si", 0.8333, 0.1667, 0.3946], ["C", 0.1667, 0.6667, 0.3803], ["C", 0.3333, 0.0, 0.3803], ["C", 0.1667, 0.1667, 0.3803], ["C", 0.3333, 0.5, 0.3803], ["C", 0.5, 0.8333, 0.3803], ["C", 0.5, 0.3333, 0.3803], ["C", 0.6667, 0.6667, 0.3803], ["C", 0.8333, 0.0, 0.3803], ["C", 0.6667, 0.1667, 0.3803], ["C", 0.8333, 0.5, 0.3803], ["C", 0.0, 0.8333, 0.3803], ["C", 0.0, 0.3333, 0.3803], ["H", 0.1667, 0.6667, 0.3559], ["H", 0.3333, 0.0, 0.3559], ["H", 0.1667, 0.1667, 0.3559], ["H", 0.3333, 0.5, 0.3559], ["H", 0.5, 0.8333, 0.3559], ["H", 0.5, 0.3333, 0.3559], ["H", 0.6667, 0.6667, 0.3559], ["H", 0.8333, 0.0, 0.3559], ["H", 0.6667, 0.1667, 0.3559], ["H", 0.8333, 0.5, 0.3559], ["H", 0.0, 0.8333, 0.3559], ["H", 0.0, 0.3333, 0.3559], ["Si", 0.9962, 0.4976, 0.9996], ["Si", 0.1584, 0.8285, 0.999], ["Si", 0.9891, 0.994, 0.0], ["Si", 0.1638, 0.3328, 0.0], ["Si", 0.328, 0.6669, 0.9991], ["Si", 0.3271, 0.1632, 0.9993], ["Si", 0.493, 0.4957, 0.9994], ["Si", 0.6587, 0.8314, 0.9988], ["Si", 0.4967, 0.9984, 0.9993], ["Si", 0.6579, 0.3309, 0.9986], ["Si", 0.8291, 0.6658, 0.9999], ["Si", 0.8353, 0.1663, 0.9995], ["C", 0.1611, 0.6648, 0.0144], ["C", 0.3271, 0.9958, 0.0136], ["C", 0.1603, 0.1634, 0.014], ["C", 0.3298, 0.4994, 0.0141], ["C", 0.4946, 0.832, 0.0148], ["C", 0.4949, 0.331, 0.015], ["C", 0.6612, 0.664, 0.0135], ["C", 0.8259, 0.9976, 0.0149], ["C", 0.6664, 0.1678, 0.013], ["C", 0.8273, 0.4967, 0.0136], ["C", 0.9953, 0.8305, 0.015], ["C", 0.9982, 0.3327, 0.0149], ["Si", 0.1659, 0.6667, 0.0569], ["Si", 0.3319, 0.9989, 0.0566], ["Si", 0.1657, 0.1661, 0.0568], ["Si", 0.3329, 0.5, 0.0569], ["Si", 0.4991, 0.8332, 0.0569], ["Si", 0.4995, 0.3331, 0.0571], ["Si", 0.6656, 0.6661, 0.0566], ["Si", 0.8317, 0.9996, 0.0571], ["Si", 0.6669, 0.1672, 0.0565], ["Si", 0.8319, 0.4991, 0.0567], ["Si", 0.9995, 0.8329, 0.0572], ["Si", 0.9998, 0.3332, 0.0572], ["C", 0.1667, 0.5, 0.0715], ["C", 0.3333, 0.8333, 0.0715], ["C", 0.1667, 1.0, 0.0715], ["C", 0.3333, 0.3333, 0.0715], ["C", 0.5, 0.6667, 0.0715], ["C", 0.5, 0.1667, 0.0715], ["C", 0.6667, 0.5, 0.0715], ["C", 0.8333, 0.8333, 0.0715], ["C", 0.6667, 1.0, 0.0715], ["C", 0.8333, 0.3333, 0.0715], ["C", 0.0, 0.6667, 0.0715], ["C", 0.0, 0.1667, 0.0715], ["Si", 0.1667, 0.5, 0.1146], ["Si", 0.3333, 0.8333, 0.1146], ["Si", 0.1667, 1.0, 0.1146], ["Si", 0.3333, 0.3333, 0.1146], ["Si", 0.5, 0.6667, 0.1146], ["Si", 0.5, 0.1667, 0.1146], ["Si", 0.6667, 0.5, 0.1146], ["Si", 0.8333, 0.8333, 0.1146], ["Si", 0.6667, 1.0, 0.1146], ["Si", 0.8333, 0.3333, 0.1146], ["Si", 0.0, 0.6667, 0.1146], ["Si", 0.0, 0.1667, 0.1146], ["C", 0.1667, 0.6667, 0.129], ["C", 0.3333, 0.0, 0.129], ["C", 0.1667, 0.1667, 0.129], ["C", 0.3333, 0.5, 0.129], ["C", 0.5, 0.8333, 0.129], ["C", 0.5, 0.3333, 0.129], ["C", 0.6667, 0.6667, 0.129], ["C", 0.8333, 0.0, 0.129], ["C", 0.6667, 0.1667, 0.129], ["C", 0.8333, 0.5, 0.129], ["C", 0.0, 0.8333, 0.129], ["C", 0.0, 0.3333, 0.129], ["Si", 0.1667, 0.6667, 0.172], ["Si", 0.3333, 0.0, 0.172], ["Si", 0.1667, 0.1667, 0.172], ["Si", 0.3333, 0.5, 0.172], ["Si", 0.5, 0.8333, 0.172], ["Si", 0.5, 0.3333, 0.172], ["Si", 0.6667, 0.6667, 0.172], ["Si", 0.8333, 0.0, 0.172], ["Si", 0.6667, 0.1667, 0.172], ["Si", 0.8333, 0.5, 0.172], ["Si", 0.0, 0.8333, 0.172], ["Si", 0.0, 0.3333, 0.172], ["C", 1.0, 0.5, 0.1862], ["C", 0.1667, 0.8333, 0.1862], ["C", 0.0, 0.0, 0.1862], ["C", 0.1667, 0.3333, 0.1862], ["C", 0.3333, 0.6667, 0.1862], ["C", 0.3333, 0.1667, 0.1862], ["C", 0.5, 0.5, 0.1862], ["C", 0.6667, 0.8333, 0.1862], ["C", 0.5, 1.0, 0.1862], ["C", 0.6667, 0.3333, 0.1862], ["C", 0.8333, 0.6667, 0.1862], ["C", 0.8333, 0.1667, 0.1862], ["Si", 1.0, 0.5, 0.2293], ["Si", 0.1667, 0.8333, 0.2293], ["Si", 0.0, 0.0, 0.2293], ["Si", 0.1667, 0.3333, 0.2293], ["Si", 0.3333, 0.6667, 0.2293], ["Si", 0.3333, 0.1667, 0.2293], ["Si", 0.5, 0.5, 0.2293], ["Si", 0.6667, 0.8333, 0.2293], ["Si", 0.5, 1.0, 0.2293], ["Si", 0.6667, 0.3333, 0.2293], ["Si", 0.8333, 0.6667, 0.2293], ["Si", 0.8333, 0.1667, 0.2293], ["C", 0.1667, 0.6667, 0.2437], ["C", 0.3333, 0.0, 0.2437], ["C", 0.1667, 0.1667, 0.2437], ["C", 0.3333, 0.5, 0.2437], ["C", 0.5, 0.8333, 0.2437], ["C", 0.5, 0.3333, 0.2437], ["C", 0.6667, 0.6667, 0.2437], ["C", 0.8333, 0.0, 0.2437], ["C", 0.6667, 0.1667, 0.2437], ["C", 0.8333, 0.5, 0.2437], ["C", 0.0, 0.8333, 0.2437], ["C", 0.0, 0.3333, 0.2437], ["H", 0.1667, 0.6667, 0.268], ["H", 0.3333, 0.0, 0.268], ["H", 0.1667, 0.1667, 0.268], ["H", 0.3333, 0.5, 0.268], ["H", 0.5, 0.8333, 0.268], ["H", 0.5, 0.3333, 0.268], ["H", 0.6667, 0.6667, 0.268], ["H", 0.8333, 0.0, 0.268], ["H", 0.6667, 0.1667, 0.268], ["H", 0.8333, 0.5, 0.268], ["H", 0.0, 0.8333, 0.268], ["H", 0.0, 0.3333, 0.268], ["O", 0.1993, 0.3621, 0.663], ["Be", 0.4327, 0.3325, 0.7883], ["Be", 0.8579, 0.3513, 0.7418], ["O", 0.9612, 0.7285, 0.7575], ["Be", 0.3861, 0.6934, 0.9323], ["O", 0.8844, 0.0434, 0.7057], ["O", 0.3329, 0.7978, 0.8159], ["O", 0.3733, 0.8565, 0.7057], ["O", 0.472, 0.1081, 0.9138], ["O", 0.4305, 0.3331, 0.9143], ["O", 0.0805, 0.3171, 0.7866], ["O", 0.9063, 0.4583, 0.8635], ["O", 0.4425, 0.3071, 0.8518], ["Be", 0.7557, 0.3226, 0.8695], ["Be", 0.6088, 0.8603, 0.8272], ["O", 0.8132, 0.1663, 0.6609], ["Be", 0.6701, 0.8254, 0.7747], ["O", 0.7026, 0.3133, 0.7609], ["Be", 0.0061, 0.0176, 0.6943], ["Be", 0.9855, 0.4904, 0.9296], ["Be", 0.3153, 0.8178, 0.6717], ["O", 0.1029, 0.541, 0.8203], ["Be", 0.8177, 0.4046, 0.786], ["Ge", 0.0138, 0.2507, 0.9381], ["O", 0.7672, 0.926, 0.912], ["O", 0.7864, 0.1964, 0.8671], ["O", 0.0356, 0.1282, 0.917], ["O", 0.1744, 0.158, 0.7083], ["Be", 0.7476, 0.2462, 0.6842], ["O", 0.0802, 0.3239, 0.8575], ["Be", 0.3232, 0.9358, 0.7464], ["O", 0.1408, 0.8178, 0.9615], ["O", 0.385, 0.5689, 0.9142], ["O", 0.4732, 0.3403, 0.7131], ["O", 0.0057, 0.6501, 0.709], ["O", 0.4657, 0.2135, 0.7974], ["O", 0.6908, 0.8726, 0.6621], ["Be", 0.1309, 0.1884, 0.7783], ["Be", 0.116, 0.013, 0.734], ["Be", 0.2139, 0.7022, 0.8406], ["Be", 0.7122, 0.613, 0.6795], ["Be", 0.9549, 0.3206, 0.8754], ["O", 0.8388, 0.3013, 0.8106], ["Be", 0.8931, 0.0533, 0.7407], ["O", 0.6461, 0.3071, 0.6632], ["Be", 0.2444, 0.9553, 0.8639], ["Be", 0.8931, 0.7149, 0.7238], ["O", 0.8518, 0.3618, 0.7069], ["O", 0.0064, 0.8785, 0.7083], ["O", 0.9944, 0.3671, 0.9123], ["Ge", 0.663, 0.2392, 0.925], ["O", 0.8445, 0.5386, 0.8078], ["Be", 0.4711, 0.3174, 0.9508], ["Be", 0.9371, 0.4665, 0.8285], ["Be", 0.5037, 0.333, 0.6778], ["Be", 0.201, 0.2078, 0.6748], ["O", 0.1712, 0.8266, 0.6614], ["O", 0.8528, 0.0698, 0.8119], ["O", 0.725, 0.6111, 0.7137], ["O", 0.3184, 0.6663, 0.9633], ["O", 0.1635, 0.3389, 0.9627], ["Be", 0.9771, 0.7636, 0.8524], ["Be", 0.3597, 0.1589, 0.9062], ["O", 0.0213, 0.5059, 0.6615], ["O", 0.9808, 0.4874, 0.7622], ["Be", 0.8454, 0.5464, 0.8838], ["Be", 0.2439, 0.5206, 0.6804], ["Be", 0.4113, 0.4604, 0.9299], ["O", 0.293, 0.4264, 0.8263], ["O", 0.5042, 0.0105, 0.9635], ["O", 0.3807, 0.0343, 0.8445], ["O", 0.2901, 0.6249, 0.8624], ["Be", 0.2573, 0.4116, 0.7904], ["Ge", 0.8714, 0.6986, 0.7913], ["O", 0.8331, 0.6681, 0.9628], ["O", 0.6469, 0.0923, 0.7052], ["O", 0.5585, 0.5052, 0.6622], ["O", 0.9648, 0.9765, 0.9646], ["Ge", 0.6666, 0.0685, 0.7447], ["O", 0.5279, 0.4814, 0.8034], ["Be", 0.4529, 0.448, 0.8361], ["Be", 0.4273, 0.1837, 0.8319], ["Be", 0.7834, 0.0212, 0.6795], ["O", 0.8595, 0.6888, 0.6617], ["Be", 0.955, 0.5045, 0.6923], ["O", 0.8574, 0.1738, 0.9622], ["O", 0.2953, 0.3049, 0.7709], ["Be", 0.5055, 0.9797, 0.6915], ["O", 0.9521, 0.6018, 0.9143], ["Be", 0.3746, 0.7136, 0.7945], ["O", 0.3491, 0.2141, 0.6604], ["Be", 0.9128, 0.964, 0.931], ["O", 0.5253, 0.5527, 0.8672], ["O", 0.4972, 0.5671, 0.7474], ["O", 0.9579, 0.8377, 0.8197], ["O", 0.2822, 0.5644, 0.7759], ["O", 0.9553, 0.9975, 0.8666], ["Be", 0.2828, 0.7167, 0.7239], ["O", 0.5024, 0.0341, 0.7607], ["O", 0.1316, 0.7907, 0.8566], ["Ge", 0.9639, 0.0086, 0.8271], ["O", 0.2252, 0.7639, 0.7509], ["O", 0.9787, 0.8726, 0.914], ["Be", 0.1898, 0.4844, 0.8438], ["Ge", 0.9835, 0.7492, 0.9383], ["Be", 0.0352, 0.7774, 0.685], ["O", 0.6765, 0.3869, 0.889], ["O", 0.5396, 0.7582, 0.7968], ["O", 0.4818, 0.8471, 0.9186], ["Be", 0.5666, 0.5027, 0.7256], ["O", 0.2255, 0.0551, 0.8877], ["Be", 0.4606, 0.9698, 0.9307], ["O", 0.0232, 0.0534, 0.7584], ["Be", 0.0727, 0.0279, 0.8952], ["O", 0.4787, 0.4698, 0.9624], ["Be", 0.4391, 0.9504, 0.8275], ["O", 0.7091, 0.931, 0.7497], ["O", 0.9922, 0.4911, 0.9634], ["Be", 0.9134, 0.2243, 0.7913], ["O", 0.6445, 0.8244, 0.963], ["O", 0.6013, 0.0014, 0.827], ["Be", 0.7921, 0.929, 0.8783], ["Be", 0.0539, 0.6554, 0.7469], ["O", 0.6917, 0.8251, 0.8521], ["O", 0.6273, 0.3295, 0.9611], ["Be", 0.3996, 0.5966, 0.8796], ["O", 0.8244, 0.6657, 0.8663], ["O", 0.2785, 0.0498, 0.7405], ["Be", 0.5601, 0.6025, 0.7815], ["O", 0.3381, 0.1779, 0.9632], ["O", 0.3199, 0.6696, 0.6603], ["Be", 0.5538, 0.195, 0.7733], ["Be", 0.632, 0.8725, 0.9311], ["Be", 0.104, 0.4879, 0.7845], ["O", 0.2686, 0.5663, 0.7149], ["Be", 0.324, 0.2053, 0.7254], ["Be", 0.7543, 0.14, 0.8329], ["O", 0.4646, 0.9711, 0.6585], ["O", 0.0477, 0.0545, 0.6595], ["Be", 0.1654, 0.2792, 0.8371], ["O", 0.1382, 0.1431, 0.8176], ["Be", 0.3452, 0.5459, 0.7436], ["Be", 0.6844, 0.6777, 0.8613], ["O", 0.731, 0.7233, 0.7799], ["O", 0.8515, 0.1926, 0.7544], ["Be", 0.5228, 0.3921, 0.8813]]}, "structure_after_r2scan": {"lattice_angstrom": [[9.228, 5.328, 0.0], [-9.228, 5.328, 0.0], [0.0, 0.0, 43.924]], "sites_fractional": [["Si", 0.0039, 0.5018, 0.6247], ["Si", 0.1686, 0.8343, 0.6236], ["Si", 0.0109, 0.0112, 0.6234], ["Si", 0.1755, 0.3412, 0.6248], ["Si", 0.3357, 0.6672, 0.6228], ["Si", 0.3398, 0.1755, 0.623], ["Si", 0.516, 0.5044, 0.6251], ["Si", 0.6744, 0.8433, 0.6257], ["Si", 0.4979, 0.9973, 0.6225], ["Si", 0.6672, 0.329, 0.6252], ["Si", 0.8421, 0.6729, 0.6243], ["Si", 0.8354, 0.1691, 0.6238], ["C", 0.1691, 0.6684, 0.6089], ["C", 0.3338, 0.0036, 0.6096], ["C", 0.1743, 0.1755, 0.6087], ["C", 0.3438, 0.5039, 0.6107], ["C", 0.5033, 0.8335, 0.6094], ["C", 0.5075, 0.337, 0.609], ["C", 0.6744, 0.6743, 0.6108], ["C", 0.8402, 0.0053, 0.6097], ["C", 0.6671, 0.1654, 0.6095], ["C", 0.8348, 0.5002, 0.6109], ["C", 0.0054, 0.8391, 0.6099], ["C", 0.005, 0.3356, 0.6104], ["Si", 0.1668, 0.667, 0.5665], ["Si", 0.333, 0.0007, 0.5666], ["Si", 0.168, 0.1688, 0.5664], ["Si", 0.3357, 0.5005, 0.5671], ["Si", 0.5009, 0.8331, 0.5667], ["Si", 0.5017, 0.3343, 0.5666], ["Si", 0.6678, 0.6682, 0.5674], ["Si", 0.8345, 0.0009, 0.5669], ["Si", 0.6666, 0.1666, 0.5667], ["Si", 0.8331, 0.4996, 0.5674], ["Si", 0.0009, 0.8344, 0.5668], ["Si", 0.0012, 0.3335, 0.5671], ["C", 0.1667, 0.5, 0.5524], ["C", 0.3333, 0.8333, 0.5524], ["C", 0.1667, 1.0, 0.5524], ["C", 0.3333, 0.3333, 0.5524], ["C", 0.5, 0.6667, 0.5524], ["C", 0.5, 0.1667, 0.5524], ["C", 0.6667, 0.5, 0.5524], ["C", 0.8333, 0.8333, 0.5524], ["C", 0.6667, 1.0, 0.5524], ["C", 0.8333, 0.3333, 0.5524], ["C", 0.0, 0.6667, 0.5524], ["C", 0.0, 0.1667, 0.5524], ["Si", 0.1667, 0.5, 0.5093], ["Si", 0.3333, 0.8333, 0.5093], ["Si", 0.1667, 1.0, 0.5093], ["Si", 0.3333, 0.3333, 0.5093], ["Si", 0.5, 0.6667, 0.5093], ["Si", 0.5, 0.1667, 0.5093], ["Si", 0.6667, 0.5, 0.5093], ["Si", 0.8333, 0.8333, 0.5093], ["Si", 0.6667, 1.0, 0.5093], ["Si", 0.8333, 0.3333, 0.5093], ["Si", 0.0, 0.6667, 0.5093], ["Si", 0.0, 0.1667, 0.5093], ["C", 0.1667, 0.6667, 0.4949], ["C", 0.3333, 0.0, 0.4949], ["C", 0.1667, 0.1667, 0.4949], ["C", 0.3333, 0.5, 0.4949], ["C", 0.5, 0.8333, 0.4949], ["C", 0.5, 0.3333, 0.4949], ["C", 0.6667, 0.6667, 0.4949], ["C", 0.8333, 0.0, 0.4949], ["C", 0.6667, 0.1667, 0.4949], ["C", 0.8333, 0.5, 0.4949], ["C", 0.0, 0.8333, 0.4949], ["C", 0.0, 0.3333, 0.4949], ["Si", 0.1667, 0.6667, 0.4519], ["Si", 0.3333, 0.0, 0.4519], ["Si", 0.1667, 0.1667, 0.4519], ["Si", 0.3333, 0.5, 0.4519], ["Si", 0.5, 0.8333, 0.4519], ["Si", 0.5, 0.3333, 0.4519], ["Si", 0.6667, 0.6667, 0.4519], ["Si", 0.8333, 0.0, 0.4519], ["Si", 0.6667, 0.1667, 0.4519], ["Si", 0.8333, 0.5, 0.4519], ["Si", 0.0, 0.8333, 0.4519], ["Si", 0.0, 0.3333, 0.4519], ["C", 1.0, 0.5, 0.4377], ["C", 0.1667, 0.8333, 0.4377], ["C", 0.0, 0.0, 0.4377], ["C", 0.1667, 0.3333, 0.4377], ["C", 0.3333, 0.6667, 0.4377], ["C", 0.3333, 0.1667, 0.4377], ["C", 0.5, 0.5, 0.4377], ["C", 0.6667, 0.8333, 0.4377], ["C", 0.5, 1.0, 0.4377], ["C", 0.6667, 0.3333, 0.4377], ["C", 0.8333, 0.6667, 0.4377], ["C", 0.8333, 0.1667, 0.4377], ["Si", 1.0, 0.5, 0.3946], ["Si", 0.1667, 0.8333, 0.3946], ["Si", 0.0, 0.0, 0.3946], ["Si", 0.1667, 0.3333, 0.3946], ["Si", 0.3333, 0.6667, 0.3946], ["Si", 0.3333, 0.1667, 0.3946], ["Si", 0.5, 0.5, 0.3946], ["Si", 0.6667, 0.8333, 0.3946], ["Si", 0.5, 1.0, 0.3946], ["Si", 0.6667, 0.3333, 0.3946], ["Si", 0.8333, 0.6667, 0.3946], ["Si", 0.8333, 0.1667, 0.3946], ["C", 0.1667, 0.6667, 0.3803], ["C", 0.3333, 0.0, 0.3803], ["C", 0.1667, 0.1667, 0.3803], ["C", 0.3333, 0.5, 0.3803], ["C", 0.5, 0.8333, 0.3803], ["C", 0.5, 0.3333, 0.3803], ["C", 0.6667, 0.6667, 0.3803], ["C", 0.8333, 0.0, 0.3803], ["C", 0.6667, 0.1667, 0.3803], ["C", 0.8333, 0.5, 0.3803], ["C", 0.0, 0.8333, 0.3803], ["C", 0.0, 0.3333, 0.3803], ["H", 0.1667, 0.6667, 0.3559], ["H", 0.3333, 0.0, 0.3559], ["H", 0.1667, 0.1667, 0.3559], ["H", 0.3333, 0.5, 0.3559], ["H", 0.5, 0.8333, 0.3559], ["H", 0.5, 0.3333, 0.3559], ["H", 0.6667, 0.6667, 0.3559], ["H", 0.8333, 0.0, 0.3559], ["H", 0.6667, 0.1667, 0.3559], ["H", 0.8333, 0.5, 0.3559], ["H", 0.0, 0.8333, 0.3559], ["H", 0.0, 0.3333, 0.3559], ["Si", 0.996, 0.4957, 0.9997], ["Si", 0.1591, 0.8272, 0.999], ["Si", 0.9896, 0.9927, 1.0], ["Si", 0.1635, 0.3312, 0.9998], ["Si", 0.3276, 0.6654, 0.999], ["Si", 0.3267, 0.1608, 0.9995], ["Si", 0.4929, 0.4946, 0.9994], ["Si", 0.659, 0.8294, 0.9989], ["Si", 0.4975, 0.9974, 0.9994], ["Si", 0.659, 0.3297, 0.999], ["Si", 0.8291, 0.6641, 0.9998], ["Si", 0.8343, 0.1642, 0.9995], ["C", 0.1602, 0.6627, 0.0144], ["C", 0.3265, 0.9935, 0.0136], ["C", 0.1591, 0.1611, 0.0139], ["C", 0.329, 0.4974, 0.0139], ["C", 0.4933, 0.8299, 0.0148], ["C", 0.4939, 0.3289, 0.0147], ["C", 0.6605, 0.6617, 0.0134], ["C", 0.8243, 0.9953, 0.0149], ["C", 0.6655, 0.1658, 0.013], ["C", 0.8268, 0.4949, 0.0135], ["C", 0.9947, 0.8287, 0.0147], ["C", 0.9972, 0.33, 0.0147], ["Si", 0.1662, 0.6666, 0.0569], ["Si", 0.3322, 0.9986, 0.0567], ["Si", 0.1658, 0.166, 0.0568], ["Si", 0.333, 0.5, 0.0569], ["Si", 0.4994, 0.8331, 0.057], ["Si", 0.4998, 0.3331, 0.0572], ["Si", 0.6658, 0.6661, 0.0567], ["Si", 0.8321, 0.9995, 0.0572], ["Si", 0.6674, 0.1672, 0.0566], ["Si", 0.8322, 0.4991, 0.0567], ["Si", 0.9998, 0.8329, 0.0572], ["Si", 0.0001, 0.3331, 0.0572], ["C", 0.1667, 0.5, 0.0715], ["C", 0.3333, 0.8333, 0.0715], ["C", 0.1667, 1.0, 0.0715], ["C", 0.3333, 0.3333, 0.0715], ["C", 0.5, 0.6667, 0.0715], ["C", 0.5, 0.1667, 0.0715], ["C", 0.6667, 0.5, 0.0715], ["C", 0.8333, 0.8333, 0.0715], ["C", 0.6667, 1.0, 0.0715], ["C", 0.8333, 0.3333, 0.0715], ["C", 0.0, 0.6667, 0.0715], ["C", 0.0, 0.1667, 0.0715], ["Si", 0.1667, 0.5, 0.1146], ["Si", 0.3333, 0.8333, 0.1146], ["Si", 0.1667, 1.0, 0.1146], ["Si", 0.3333, 0.3333, 0.1146], ["Si", 0.5, 0.6667, 0.1146], ["Si", 0.5, 0.1667, 0.1146], ["Si", 0.6667, 0.5, 0.1146], ["Si", 0.8333, 0.8333, 0.1146], ["Si", 0.6667, 1.0, 0.1146], ["Si", 0.8333, 0.3333, 0.1146], ["Si", 0.0, 0.6667, 0.1146], ["Si", 0.0, 0.1667, 0.1146], ["C", 0.1667, 0.6667, 0.129], ["C", 0.3333, 0.0, 0.129], ["C", 0.1667, 0.1667, 0.129], ["C", 0.3333, 0.5, 0.129], ["C", 0.5, 0.8333, 0.129], ["C", 0.5, 0.3333, 0.129], ["C", 0.6667, 0.6667, 0.129], ["C", 0.8333, 0.0, 0.129], ["C", 0.6667, 0.1667, 0.129], ["C", 0.8333, 0.5, 0.129], ["C", 0.0, 0.8333, 0.129], ["C", 0.0, 0.3333, 0.129], ["Si", 0.1667, 0.6667, 0.172], ["Si", 0.3333, 0.0, 0.172], ["Si", 0.1667, 0.1667, 0.172], ["Si", 0.3333, 0.5, 0.172], ["Si", 0.5, 0.8333, 0.172], ["Si", 0.5, 0.3333, 0.172], ["Si", 0.6667, 0.6667, 0.172], ["Si", 0.8333, 0.0, 0.172], ["Si", 0.6667, 0.1667, 0.172], ["Si", 0.8333, 0.5, 0.172], ["Si", 0.0, 0.8333, 0.172], ["Si", 0.0, 0.3333, 0.172], ["C", 1.0, 0.5, 0.1862], ["C", 0.1667, 0.8333, 0.1862], ["C", 0.0, 0.0, 0.1862], ["C", 0.1667, 0.3333, 0.1862], ["C", 0.3333, 0.6667, 0.1862], ["C", 0.3333, 0.1667, 0.1862], ["C", 0.5, 0.5, 0.1862], ["C", 0.6667, 0.8333, 0.1862], ["C", 0.5, 1.0, 0.1862], ["C", 0.6667, 0.3333, 0.1862], ["C", 0.8333, 0.6667, 0.1862], ["C", 0.8333, 0.1667, 0.1862], ["Si", 1.0, 0.5, 0.2293], ["Si", 0.1667, 0.8333, 0.2293], ["Si", 0.0, 0.0, 0.2293], ["Si", 0.1667, 0.3333, 0.2293], ["Si", 0.3333, 0.6667, 0.2293], ["Si", 0.3333, 0.1667, 0.2293], ["Si", 0.5, 0.5, 0.2293], ["Si", 0.6667, 0.8333, 0.2293], ["Si", 0.5, 1.0, 0.2293], ["Si", 0.6667, 0.3333, 0.2293], ["Si", 0.8333, 0.6667, 0.2293], ["Si", 0.8333, 0.1667, 0.2293], ["C", 0.1667, 0.6667, 0.2437], ["C", 0.3333, 0.0, 0.2437], ["C", 0.1667, 0.1667, 0.2437], ["C", 0.3333, 0.5, 0.2437], ["C", 0.5, 0.8333, 0.2437], ["C", 0.5, 0.3333, 0.2437], ["C", 0.6667, 0.6667, 0.2437], ["C", 0.8333, 0.0, 0.2437], ["C", 0.6667, 0.1667, 0.2437], ["C", 0.8333, 0.5, 0.2437], ["C", 0.0, 0.8333, 0.2437], ["C", 0.0, 0.3333, 0.2437], ["H", 0.1667, 0.6667, 0.268], ["H", 0.3333, 0.0, 0.268], ["H", 0.1667, 0.1667, 0.268], ["H", 0.3333, 0.5, 0.268], ["H", 0.5, 0.8333, 0.268], ["H", 0.5, 0.3333, 0.268], ["H", 0.6667, 0.6667, 0.268], ["H", 0.8333, 0.0, 0.268], ["H", 0.6667, 0.1667, 0.268], ["H", 0.8333, 0.5, 0.268], ["H", 0.0, 0.8333, 0.268], ["H", 0.0, 0.3333, 0.268], ["O", 0.2002, 0.3559, 0.663], ["Be", 0.4302, 0.3156, 0.789], ["Be", 0.8545, 0.3369, 0.7421], ["O", 0.9607, 0.7136, 0.7577], ["Be", 0.3852, 0.6884, 0.9325], ["O", 0.8859, 0.0353, 0.7056], ["O", 0.3291, 0.7802, 0.8163], ["O", 0.3723, 0.8445, 0.706], ["O", 0.4726, 0.1029, 0.9137], ["O", 0.4262, 0.3245, 0.9146], ["O", 0.0756, 0.2993, 0.7878], ["O", 0.9003, 0.4457, 0.8637], ["O", 0.4463, 0.2919, 0.8529], ["Be", 0.7532, 0.3105, 0.8703], ["Be", 0.608, 0.8472, 0.827], ["O", 0.8141, 0.1619, 0.6608], ["Be", 0.6693, 0.8084, 0.7747], ["O", 0.699, 0.2993, 0.7613], ["Be", 0.0057, 0.0075, 0.694], ["Be", 0.9876, 0.4831, 0.9298], ["Be", 0.3104, 0.8089, 0.6719], ["O", 0.0989, 0.5241, 0.8208], ["Be", 0.8098, 0.3848, 0.7869], ["Ge", 0.0102, 0.2387, 0.9385], ["O", 0.7647, 0.9141, 0.9119], ["O", 0.7795, 0.1823, 0.8681], ["O", 0.0314, 0.1188, 0.9162], ["O", 0.1756, 0.1471, 0.7078], ["Be", 0.7467, 0.2375, 0.6837], ["O", 0.0724, 0.3067, 0.8579], ["Be", 0.3233, 0.9193, 0.7448], ["O", 0.1426, 0.8162, 0.9613], ["O", 0.3846, 0.5634, 0.9146], ["O", 0.4741, 0.326, 0.7126], ["O", 0.0035, 0.6383, 0.7089], ["O", 0.4638, 0.1963, 0.7979], ["O", 0.687, 0.869, 0.6622], ["Be", 0.1291, 0.1728, 0.7788], ["Be", 0.1163, 0.0003, 0.7338], ["Be", 0.21, 0.6859, 0.8409], ["Be", 0.7101, 0.6054, 0.6796], ["Be", 0.9492, 0.3021, 0.8764], ["O", 0.8332, 0.2823, 0.8114], ["Be", 0.8948, 0.04, 0.7406], ["O", 0.6451, 0.3009, 0.6629], ["Be", 0.2402, 0.9396, 0.8644], ["Be", 0.8921, 0.7017, 0.7241], ["O", 0.8479, 0.3494, 0.7073], ["O", 0.0047, 0.8676, 0.7084], ["O", 0.9875, 0.3544, 0.9128], ["Ge", 0.6566, 0.2391, 0.9254], ["O", 0.8418, 0.521, 0.808], ["Be", 0.4664, 0.312, 0.9514], ["Be", 0.9337, 0.451, 0.8288], ["Be", 0.5039, 0.3246, 0.6771], ["Be", 0.1997, 0.1991, 0.6744], ["O", 0.1687, 0.8196, 0.6615], ["O", 0.8464, 0.0479, 0.8115], ["O", 0.7241, 0.5983, 0.7138], ["O", 0.3157, 0.6628, 0.9631], ["O", 0.1619, 0.3328, 0.9622], ["Be", 0.9735, 0.7487, 0.8525], ["Be", 0.3561, 0.1498, 0.906], ["O", 0.0083, 0.4973, 0.6609], ["O", 0.9806, 0.4716, 0.7621], ["Be", 0.849, 0.5381, 0.8846], ["Be", 0.2551, 0.5132, 0.6806], ["Be", 0.4075, 0.4533, 0.9304], ["O", 0.2881, 0.4078, 0.8277], ["O", 0.5046, 0.0083, 0.9634], ["O", 0.376, 0.0167, 0.8449], ["O", 0.2845, 0.6082, 0.8628], ["Be", 0.2538, 0.3943, 0.7917], ["Ge", 0.8699, 0.6811, 0.7915], ["O", 0.8323, 0.6631, 0.9626], ["O", 0.6491, 0.0742, 0.7046], ["O", 0.5565, 0.4992, 0.6622], ["O", 0.9617, 0.9751, 0.9646], ["Ge", 0.6654, 0.0492, 0.7443], ["O", 0.5242, 0.4644, 0.8047], ["Be", 0.4482, 0.4298, 0.8368], ["Be", 0.4264, 0.1671, 0.8325], ["Be", 0.7808, 0.0166, 0.6802], ["O", 0.8565, 0.6833, 0.6617], ["Be", 0.9496, 0.4925, 0.6924], ["O", 0.8526, 0.1681, 0.962], ["O", 0.2926, 0.2904, 0.7725], ["Be", 0.5058, 0.965, 0.691], ["O", 0.956, 0.5949, 0.9143], ["Be", 0.3721, 0.6964, 0.795], ["O", 0.348, 0.2079, 0.66], ["Be", 0.9105, 0.9545, 0.9309], ["O", 0.5207, 0.5368, 0.868], ["O", 0.497, 0.5481, 0.7484], ["O", 0.9557, 0.8197, 0.8199], ["O", 0.2801, 0.5461, 0.7766], ["O", 0.9513, 0.9786, 0.8665], ["Be", 0.2862, 0.7022, 0.7241], ["O", 0.5017, 0.0185, 0.76], ["O", 0.1275, 0.7752, 0.8571], ["Ge", 0.9597, 0.9894, 0.8268], ["O", 0.2247, 0.7472, 0.7507], ["O", 0.9767, 0.8631, 0.9146], ["Be", 0.1843, 0.4675, 0.8445], ["Ge", 0.9842, 0.7404, 0.9386], ["Be", 0.0325, 0.7667, 0.685], ["O", 0.6761, 0.3724, 0.8922], ["O", 0.5383, 0.7441, 0.7968], ["O", 0.4813, 0.842, 0.9188], ["Be", 0.567, 0.4869, 0.726], ["O", 0.2226, 0.042, 0.8881], ["Be", 0.4613, 0.9649, 0.931], ["O", 0.0241, 0.0397, 0.7583], ["Be", 0.0689, 0.0144, 0.895], ["O", 0.4773, 0.4645, 0.9624], ["Be", 0.4342, 0.9329, 0.8278], ["O", 0.7078, 0.9116, 0.749], ["O", 0.9899, 0.4869, 0.9635], ["Be", 0.9078, 0.2046, 0.7917], ["O", 0.6412, 0.8185, 0.9631], ["O", 0.5971, 0.9865, 0.8273], ["Be", 0.7893, 0.9117, 0.8782], ["Be", 0.0532, 0.6398, 0.747], ["O", 0.6865, 0.8079, 0.8524], ["O", 0.6263, 0.3259, 0.9606], ["Be", 0.3958, 0.5838, 0.8798], ["O", 0.82, 0.6504, 0.8669], ["O", 0.2787, 0.034, 0.739], ["Be", 0.5587, 0.5846, 0.7824], ["O", 0.336, 0.1715, 0.9632], ["O", 0.3159, 0.6608, 0.6604], ["Be", 0.5508, 0.1772, 0.7733], ["Be", 0.631, 0.8656, 0.931], ["Be", 0.1, 0.4694, 0.7848], ["O", 0.2765, 0.5543, 0.7152], ["Be", 0.326, 0.1865, 0.7229], ["Be", 0.747, 0.1256, 0.8335], ["O", 0.46, 0.963, 0.6586], ["O", 0.0474, 0.0475, 0.6594], ["Be", 0.1569, 0.2606, 0.8375], ["O", 0.1339, 0.1258, 0.8183], ["Be", 0.3447, 0.5272, 0.7446], ["Be", 0.6799, 0.6617, 0.8614], ["O", 0.7285, 0.705, 0.7806], ["O", 0.8475, 0.176, 0.7548], ["Be", 0.5177, 0.3824, 0.882]]}, "definitions": "The barrier for holes is the channel's valence edge less the insulator's, and that for electrons is the insulator's conduction edge less the channel's. By our own rule, the glass's valence edge passes over one filled level for every 20 anions, which in oxides usually puts it 0.2 to 0.7 eV under the highest, and with nitrogen can put it further. Its conduction edge passes over up to as many empty levels that are spread over fewer than ten atoms.", "run_times": ["r²SCAN and HSE06 on the channel's crystal (8 atoms): 8 s on 16 vCPUs (Intel Xeon).", "melt, quench and vibrations of the glass with PET-MAD, 6 runs (145 atoms): 3,187 to 4,800 s each on 4 vCPUs (AMD EPYC).", "r²SCAN relaxation of the glass in the DFT code, 6 runs (145 atoms): 124 to 585 s each on 16 vCPUs (AMD EPYC, Intel Xeon).", "levels of the glass in the DFT code, once with HSE06 and twice with dielectric-dependent PBE0, 6 runs (145 atoms): 192 to 377 s each on 16 vCPUs (AMD EPYC, Intel Xeon).", "melt and quench of the insulator on the channel with PET-MAD, 10 runs (314 atoms): 1,521 to 2,587 s each on 16 vCPUs (AMD EPYC).", "r²SCAN relaxation of the stack in the DFT code, 10 runs (410 atoms): 165 to 643 s each on 16 vCPUs (AMD EPYC, Intel Xeon)."]}